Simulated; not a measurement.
{"formula": "Mg4Au5Ge", "space_group": "P4/mmm", "property": "relaxed structure and formation energy", "method": {"name": "r²SCAN", "program": "dft", "known_error": "On alloys and other crystals with few anions or none in our tests, it missed measured formation enthalpies by 0.05 eV per atom and volumes by 1.5% on average. Its competing phases and elements may have used any of our builds. Put on one zero, their energies agreed within 0.13 meV per atom in nine of ten, but about one magnetic run in fifty ended in another state."}, "notes": ["A learned potential took the relaxation's first steps, and DFT finished it. No distortion of lower symmetry was looked for, except any that an order of spins or orbitals brings, so the crystal may be unstable against one.", "The values with spin–orbit coupling rest on a further run, with no atom moved. All the others leave it out.", "The hull is built from a list of measured and predicted phases of these elements, in the same method. Most of those were relaxed by a learned potential and then loosely by DFT, which in a few left the potential's cell as it was.", "In our tests the cohesive energies of 22 transition metals missed by 0.4 eV per atom on average, and a compound carries its elements' errors in proportion.", "The states at the Fermi level are averaged over about 0.1 eV.", "A label such as Mg1 counts that element's sites, in the structure's order.", "The formation energy is relative to hcp Mg, fcc Au and diamond Ge.", "Our list of phases has no other structure of this formula, so none was compared."], "structure": {"cell": {"a": 3.34, "c": 15.803}, "sites": [["Mg", "2g", 0, 0, 0.1002], ["Mg", "2g", 0, 0, 0.3013], ["Au", "1c", 0.5, 0.5, 0], ["Au", "2h", 0.5, 0.5, 0.201], ["Au", "2h", 0.5, 0.5, 0.3977], ["Ge", "1b", 0, 0, 0.5]], "relaxed_in": "r²SCAN", "before_relaxation": {"source": "a calculated one from the Alexandria database", "space_group": "P4/mmm", "cell": {"a": 3.341, "c": 16.311}, "sites": [["Mg", "2g", 0, 0, 0.0997], ["Mg", "2g", 0, 0, 0.2985], ["Au", "1c", 0.5, 0.5, 0], ["Au", "2h", 0.5, 0.5, 0.1989], ["Au", "2h", 0.5, 0.5, 0.3959], ["Ge", "1b", 0, 0, 0.5]]}}, "values": {"formation_energy_eV_per_atom": -0.441, "energy_above_hull_meV_per_atom": 70, "cohesive_energy_eV_per_atom": 3.22, "band_gap_eV": 0.0, "states_at_fermi_level_per_eV_per_atom": 0.26, "unenhanced_sommerfeld_coefficient_mJ_per_K2_per_mol_of_atoms": 0.61, "density_g_per_cm3": 10.88, "volume_Å3_per_atom": 17.63, "magnetic_order": "none", "formation_energy_with_spin_orbit_eV_per_atom": -0.444, "band_gap_with_spin_orbit_eV": 0.0, "states_at_fermi_level_with_spin_orbit_per_eV_per_atom": 0.26, "dimensions_of_bonding": 3, "is_polar": false, "nearest_neighbours_Å": {"Mg–Au": 2.81, "Au–Ge": 2.86}, "neighbours": {"Mg1": "8 Au (4 at 2.84 and 4 at 2.85 Å) and 6 Mg (1 at 3.17, 1 at 3.18 and 4 at 3.34 Å)", "Mg2": "8 Au (4 at 2.81 and 4 at 2.84 Å), 1 Ge at 3.14 Å and 1 Mg at 3.18 Å", "Au1": "8 Mg at 2.84 Å and 6 Au (2 at 3.18 and 4 at 3.34 Å)", "Au2": "8 Mg (4 at 2.84 and 4 at 2.85 Å) and 6 Au (1 at 3.11, 1 at 3.18 and 4 at 3.34 Å)", "Au3": "4 Mg at 2.81 Å, 4 Ge at 2.86 Å and 6 Au (1 at 3.11, 1 at 3.23 and 4 at 3.34 Å)", "Ge": "8 Au at 2.86 Å and 2 Mg at 3.14 Å"}, "shortest_distances_of_other_pairs_Å": {"Ge–Ge": 3.34}, "lowest_mixture_of_other_formulas": [{"formula": "Mg2Au3", "space_group": "I4/mmm", "share_of_atoms": 0.5, "formation_energy_eV_per_atom": -0.533, "structure_is_from": "Alexandria"}, {"formula": "MgAu", "space_group": "Pm-3m", "share_of_atoms": 0.4, "formation_energy_eV_per_atom": -0.61, "structure_is_from": "the Materials Project"}, {"formula": "Ge", "share_of_atoms": 0.1}], "energy_above_that_mixture_meV_per_atom": 70}, "notes_on_the_results": {"notes": ["No lower state came from starting with parallel spins."]}, "run_times": {"relaxation_and_ground_state": ["The learned potential PET-MAD, first guess at the structure, which DFT may not use (10 atoms): 11 s on 4 vCPUs (Intel Xeon).", "r²SCAN single point, 5 runs (10 atoms): from 10 s (256 k-points, light settings) to 20 s (484 k-points) on 4 vCPUs (AMD EPYC), summing to 80 s.", "r²SCAN relaxation (10 atoms, 256 k-points, 5 steps): 11 s on 16 vCPUs (AMD EPYC).", "r²SCAN single point with band energies (10 atoms, 288 k-points, bands at 141 k-points): 10 s on 16 vCPUs (AMD EPYC).", "r²SCAN single point with density of states (10 atoms, 98 k-points, 784-point k-mesh for the density of states): 20 s on 4 vCPUs (AMD EPYC).", "r²SCAN+SOC single point with density of states (10 atoms, 98 k-points, 784-point k-mesh for the density of states): 19 s on 16 vCPUs (AMD EPYC).", "Together these used 18 vCPU-minutes."]}}